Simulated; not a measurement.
{"material": "amorphous Ti₆₈Zn₁₈Ta₈Al₆ oxide", "family": "optical oxide films and glasses", "design": {"base": "Ti", "second": "Ta", "second_percent": 8, "third": "Al", "third_percent": 6, "fourth": "Zn", "fourth_percent": 18}, "nominal_atomic_percent": {"Al": 2.12, "O": 64.66, "Ta": 2.83, "Ti": 24.03, "Zn": 6.36}, "method": "One cell of this glass, which learned potentials quenched from the melt and DFT then relaxed. One cell's values scatter about the glass's. Springs kept the hot anions from pairing. So fast a quench leaves more disorder than a real glass has, and the composition may really crystallise or unmix. VASP then calculated the cells in r²SCAN+rVV10 at one k-point, without spin. A cell counts as relaxed if no force is over 0.15 eV/Å. A learned potential proposes how the ions follow a strain or a field, and directions in which it slides are pinned. That can leave one cell's modulus a fifth too high. The moduli are Voigt's averages, an upper bound. Neighbours are counted within 1.32 times the cation's usual distance to its three nearest anions, and their means are over the cations. The mean bond length averages each kind of bond's median. The formation energy is from the elements' crystals and molecules, whose runs had their own cutoff and k-meshes, with no correction. The electrons' responses are plain r²SCAN's. The spectrum is of independent electrons on a finer mesh, with the empty bands raised by HSE06's shift. Tauc's line is fitted where α is 30,000 to 200,000 per cm, and no gap is given where it ends well below the cells' lowest transitions. The index is at 633 nm, from ε∞ in a finite field, with that spectrum's dispersion.", "check_against_measurements": {"summary": "Against measurements on dense films and bulk glasses of oxides and oxynitrides, this method's mean error, and its root-mean-square error in a change, were: density 1% low and 5% (45 cases); Young's modulus 18% low and 21% (29 cases); index 1% high and 3% (34 cases); dielectric constant κ 3% low and 37% (76 cases); Tauc gap 13% low and 23% (31 cases, and 1 with no value). Over amorphous materials of all sorts, they were 1% high and 2% for 50 bond lengths, and 1% high and 13% for 53 coordination numbers. No formation energy or thermal conductivity was compared.", "properties": {"density": {"bar": "met", "least_change_taken_as_resolved": "12%"}, "Young's modulus": {"bar": "missed, with an error in a change of 21% (23% among films), against a bar of 11% and 64% for predicting no change", "least_change_taken_as_resolved": "26%"}, "refractive index": {"bar": "missed, with an error in a change of 4.1% among films, against a bar of 3.5% and 19% for predicting no change", "least_change_taken_as_resolved": "7%"}, "dielectric constant κ": {"bar": "missed, with an error in a change of 37% (45% among films), against a bar of 15% and 90% for predicting no change", "least_change_taken_as_resolved": "57%"}, "Tauc gap": {"bar": "missed, with an error in a change of 23%, against a bar of 9% and 39% for predicting no change", "least_change_taken_as_resolved": "26%"}, "mean bond length": {"bar": "missed, with an error in a change of 2.7% among films, against a bar of 2% and 22% for predicting no change", "least_change_taken_as_resolved": "4%"}, "mean coordination number": {"bar": "missed, with an error in a change of 13% (15% among films), against a bar of 10% and 69% for predicting no change", "least_change_taken_as_resolved": "17%"}}}, "atoms_in_the_cell": {"Al": 3, "O": 66, "Ta": 3, "Ti": 24, "Zn": 6}, "density_g_per_cm3": 4.647, "youngs_modulus_gpa": 103.656, "mean_coordination": 5.444, "mean_bond_length_angstrom": 1.947, "formation_energy_ev_per_atom": -3.066, "static_dielectric_constant": 28.241, "refractive_index": 2.312, "tauc_gap_ev": 4.073, "bulk_modulus_gpa": 119.0, "shear_modulus_gpa": 38.254, "electronic_dielectric_constant": 5.057, "hse06_gap_between_levels_at_gamma_ev": 4.034, "failures": [], "structure_from_the_learned_potential": {"cubic_cell_side_angstrom": 10.464, "positions_angstrom": {"Al": [[0.686, 6.444, 4.946], [5.125, 10.147, 3.225], [8.877, 8.229, 9.935]], "O": [[6.62, 0.129, 8.456], [4.992, 8.68, 7.677], [3.079, 1.671, 1.497], [4.158, 5.997, 3.585], [1.552, 10.381, 0.627], [10.129, 3.907, 9.259], [7.242, 3.263, 0.424], [2.173, 10.108, 3.44], [8.265, 0.302, 4.698], [6.851, 5.793, 8.498], [0.859, 0.445, 5.661], [2.87, 2.645, 8.515], [1.742, 7.099, 3.538], [6.981, 4.302, 3.073], [1.655, 7.913, 8.038], [3.411, 9.543, 9.51], [3.959, 6.883, 9.063], [9.25, 9.362, 6.693], [8.559, 4.041, 7.182], [2.662, 2.094, 5.613], [4.455, 0.294, 4.85], [9.03, 7.184, 8.456], [0.489, 1.212, 8.463], [2.919, 0.1, 7.269], [4.203, 6.627, 1.286], [2.957, 8.555, 5.761], [6.435, 2.984, 8.638], [9.214, 10.196, 0.879], [1.778, 7.541, 1.134], [1.747, 5.268, 9.511], [4.786, 6.614, 6.025], [1.641, 4.842, 4.792], [10.434, 5.106, 1.397], [6.769, 6.868, 3.196], [6.699, 8.856, 5.672], [8.628, 1.552, 6.748], [6.545, 5.853, 0.734], [7.523, 6.168, 5.642], [9.33, 8.932, 3.299], [10.248, 0.706, 3.241], [4.155, 9.519, 1.751], [4.001, 3.605, 4.138], [10.288, 6.133, 6.628], [4.828, 1.134, 9.831], [6.773, 9.563, 2.775], [8.08, 2.019, 3.026], [2.586, 5.884, 6.712], [0.404, 2.139, 0.759], [4.581, 4.405, 9.578], [1.639, 2.604, 3.227], [10.251, 9.181, 9.286], [2.504, 4.352, 1.207], [6.523, 2.656, 5.238], [4.661, 8.425, 3.8], [9.885, 6.239, 3.704], [9.627, 3.419, 4.662], [5.294, 1.555, 3.046], [8.759, 1.529, 9.432], [5.009, 3.832, 1.683], [4.928, 1.509, 7.056], [9.292, 7.474, 1.023], [0.461, 8.163, 5.481], [0.675, 3.164, 6.858], [7.153, 8.408, 10.221], [6.965, 0.949, 1.088], [4.54, 3.969, 6.498]], "Ta": [[9.986, 9.756, 4.899], [3.32, 7.634, 2.644], [8.345, 0.137, 2.517]], "Ti": [[3.356, 3.236, 2.351], [6.087, 7.48, 4.929], [6.431, 4.591, 9.858], [3.701, 5.192, 5.347], [3.356, 5.659, 10.25], [0.994, 3.177, 4.894], [10.359, 0.609, 10.15], [6.565, 2.643, 2.103], [9.53, 2.611, 7.987], [4.643, 3.041, 8.052], [3.588, 0.189, 0.446], [4.643, 10.376, 8.218], [2.685, 10.258, 5.283], [4.74, 2.171, 5.144], [10.383, 8.032, 7.427], [1.928, 1.665, 7.36], [3.407, 7.539, 7.22], [8.225, 2.207, 5.051], [5.725, 5.513, 2.37], [8.291, 5.773, 7.232], [1.341, 0.928, 2.337], [0.148, 6.798, 2.047], [6.916, 1.469, 9.762], [0.733, 3.969, 0.275]], "Zn": [[7.255, 7.879, 1.62], [8.343, 5.221, 4.054], [7.503, 10.22, 6.81], [5.889, 7.542, 9.089], [1.676, 8.555, 9.931], [1.051, 4.981, 7.723]]}}, "structure_relaxed_by_dft": {"cubic_cell_side_angstrom": 10.48, "positions_angstrom": {"Al": [[0.597, 6.337, 4.963], [5.147, 10.213, 3.162], [8.817, 8.345, 9.95]], "O": [[6.697, 0.112, 8.425], [5.017, 8.652, 7.719], [3.065, 1.639, 1.487], [4.143, 6.094, 3.754], [1.5, 0.051, 0.475], [10.24, 3.972, 9.216], [7.359, 3.425, 0.53], [2.113, 9.518, 3.555], [8.518, 0.216, 4.564], [6.896, 5.77, 8.619], [1.053, 0.384, 5.541], [2.921, 2.582, 8.525], [1.64, 6.907, 3.545], [6.853, 4.359, 3.164], [1.638, 7.864, 8.086], [3.385, 9.54, 9.489], [3.991, 6.902, 9.211], [9.393, 9.375, 6.542], [8.527, 4.046, 7.19], [2.698, 2.313, 5.701], [4.38, 0.376, 4.739], [8.952, 7.304, 8.415], [0.521, 1.17, 8.412], [3.005, 0.069, 7.194], [3.925, 6.668, 1.434], [3.027, 8.354, 5.866], [6.45, 2.965, 8.76], [9.178, 10.106, 0.751], [1.553, 7.846, 1.296], [1.757, 5.444, 9.673], [4.827, 6.572, 6.149], [1.702, 4.871, 4.94], [10.477, 5.288, 1.422], [6.707, 6.908, 3.247], [6.658, 8.985, 5.647], [8.703, 1.513, 6.72], [6.289, 5.996, 0.778], [7.479, 6.297, 5.75], [9.567, 8.744, 3.157], [10.384, 0.563, 3.05], [4.138, 9.609, 1.735], [4.098, 3.644, 4.133], [10.284, 6.1, 6.689], [4.877, 1.072, 9.836], [6.827, 9.612, 2.756], [8.164, 2.013, 2.977], [2.72, 5.702, 6.977], [0.277, 2.258, 0.786], [4.577, 4.393, 9.565], [1.71, 2.631, 3.236], [10.234, 9.213, 9.212], [2.515, 4.244, 1.209], [6.606, 2.48, 5.157], [4.649, 8.523, 3.817], [9.8, 6.17, 3.762], [9.764, 3.25, 4.682], [5.293, 1.619, 2.915], [8.804, 1.591, 9.408], [5.017, 3.907, 1.629], [4.99, 1.494, 7.061], [9.143, 7.417, 0.941], [0.537, 8.063, 5.488], [0.672, 3.129, 6.894], [7.085, 8.513, 10.222], [7.063, 1.016, 1.061], [4.723, 3.926, 6.5]], "Ta": [[10.229, 9.681, 4.724], [3.073, 7.814, 2.797], [8.383, 0.15, 2.406]], "Ti": [[3.451, 3.165, 2.384], [5.985, 7.583, 4.978], [6.419, 4.624, 9.994], [3.741, 5.167, 5.461], [3.415, 5.611, 10.391], [1.113, 3.173, 4.958], [10.351, 0.513, 9.976], [6.636, 2.741, 2.124], [9.549, 2.698, 7.962], [4.687, 3.026, 8.083], [3.583, 0.191, 0.39], [4.673, 10.345, 8.205], [2.781, 9.997, 5.25], [4.822, 2.205, 5.185], [10.392, 8.025, 7.39], [1.991, 1.63, 7.323], [3.427, 7.413, 7.398], [8.37, 2.105, 5.008], [5.514, 5.58, 2.483], [8.275, 5.811, 7.285], [1.182, 1.283, 2.006], [10.436, 7.071, 2.165], [6.957, 1.416, 9.718], [0.728, 4.177, 0.34]], "Zn": [[7.145, 7.836, 1.569], [8.111, 5.481, 4.033], [7.658, 10.21, 6.794], [5.9, 7.522, 9.142], [1.683, 8.514, 9.963], [1.06, 4.975, 7.843]]}}, "run_times": ["melt and quench on the learned potential PET-MAD-S 1.6 (with VASP's single points, to correct its pressure), 6 runs (97 to 102 atoms): 3,741 to 7,690 s each on 4 vCPUs (AMD EPYC, Intel Xeon).", "r²SCAN+rVV10 relaxation in VASP, 6 runs (97 to 102 atoms): 758 to 8,422 s each on 16 vCPUs (AMD EPYC, Intel Xeon).", "r²SCAN response to a field in VASP, 4 runs (99 to 102 atoms): 1,985 to 2,525 s each on 16 vCPUs (AMD EPYC).", "r²SCAN+rVV10 force constants in VASP, 4 runs (99 to 102 atoms): 1,220 to 1,555 s each on 16 vCPUs (AMD EPYC, Intel Xeon).", "r²SCAN+rVV10 elastic constants in VASP, 6 runs (97 to 102 atoms): 2,655 to 5,785 s each on 16 vCPUs (AMD EPYC).", "HSE06 levels in VASP, 4 runs (99 to 102 atoms): 315 to 459 s each on 16 vCPUs (AMD EPYC).", "r²SCAN optical spectrum in VASP, 4 runs (99 to 102 atoms): 582 to 1,500 s each on 16 vCPUs (AMD EPYC, Intel Xeon)."]}